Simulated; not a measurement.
{"formula": "La5Sn2Bi", "space_group": "I4/mcm", "property": "plasma frequency and Fermi velocity", "method": {"name": "r²SCAN", "program": "The DFT code and BoltzTraP2 26.3.1", "known_error": "In our tests on 28 metals, its plasma frequencies missed the measured ones by 13% in the median and were mostly too high, most of all in the magnets Fe and FeSn, at 1.7 and 2.6 times the measured."}, "notes": ["BoltzTraP2 interpolated the bands from 4600 irreducible k-points. The sums over the Fermi surface are at 300 K, without spin–orbit coupling. The plasma frequency is Drude's, unscreened. All electrons are taken to have one mean free path λ, which isn't calculated. Correlations that make electrons heavier are left out.", "These are the figures of the magnetic order that is given, and can change much with that order.", "The remaining notes are on the crystal's structure and ground state.", "r²SCAN can give a metal moments that are too large, or that the real one lacks, and can choose the wrong order."], "values": {"plasma_frequency_eV": 1.58, "rms_fermi_velocity_1e5_m_per_s": 2.31, "resistivity_times_mean_free_path_1e-16_ohm_m2": 49.0, "lowest_plasma_frequency_eV": 1.18, "highest_plasma_frequency_eV": 1.74, "resistivity_times_mean_free_path_along_best_axis_1e-16_ohm_m2": 41.0, "resistivity_times_mean_free_path_along_worst_axis_1e-16_ohm_m2": 80.0, "spin_polarisation_of_current_percent": 59}, "structure": {"cell": {"a": 8.633, "c": 14.689}, "sites": [["La", "4c", 0, 0, 0], ["La", "16l", 0.1592, 0.6592, 0.1472], ["Sn", "8h", 0.3597, 0.8597, 0], ["Bi", "4a", 0, 0, 0.25]], "relaxed_in": "r²SCAN", "starting_structure": "a calculated one from the Alexandria database"}, "ground_state": {"method": "r²SCAN", "program": "dft", "energy_above_hull_meV_per_atom": 24, "magnetic_order": "ferromagnetic"}, "notes_on_the_results": {"notes": ["The plasma frequency is 1.74 eV in the ab plane and 1.18 along c, with a root mean square of 1.58.", "The resistivity times λ is 41.0 × 10⁻¹⁶ Ω m² in the ab plane and 80.0 along c, with a harmonic mean of 49.0.", "The mean plasma frequency is 1.41 eV for the majority spin and 0.72 eV for the minority spin, which add in squares. In these sums the two spins have 0.49 and 0.13 states per eV and atom, with root-mean-square velocities of 2.31 and 2.31 × 10⁵ m/s. With one relaxation time, the current's spin polarisation is 59%, in favour of the majority spin."]}, "run_times": {"this_property": ["r²SCAN single point with band energies, 23 runs (16 atoms, 200 k-points, spin-polarised): from 27 s (bands at 21 k-points) to 4.3 min (bands at 575 k-points) on 16 vCPUs (AMD EPYC), summing to 63 min.", "BoltzTraP2, band interpolation and Boltzmann transport, 6 runs (16 atoms): from 3 s (19 bands, 21 irreducible k-points) to 41 s (21 bands, 1,724 irreducible k-points) on 4 vCPUs (AMD EPYC), summing to 68 s.", "BoltzTraP2, band interpolation and Boltzmann transport (16 atoms, 21 bands, 4,600 irreducible k-points): 2.5 min on 32 vCPUs (AMD EPYC).", "Together these used 18 vCPU-hours."]}}